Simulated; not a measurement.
{"formula": "Ba2Cu3Ge5", "space_group": "Ibam", "property": "relaxed structure and formation energy", "method": {"name": "r²SCAN", "program": "dft", "known_error": "On alloys and other crystals with few anions or none in our tests, it missed measured formation enthalpies by 0.05 eV per atom and volumes by 1.5% on average. Its competing phases and elements may have used any of our builds. Put on one zero, their energies agreed within 0.13 meV per atom in nine of ten, but about one magnetic run in fifty ended in another state."}, "notes": ["A learned potential took the relaxation's first steps, and DFT finished it. No distortion of lower symmetry was looked for, except any that an order of spins or orbitals brings, so the crystal may be unstable against one.", "The hull is built from a list of measured and predicted phases of these elements, in the same method. Most of those were relaxed by a learned potential and then loosely by DFT, which in a few left the potential's cell as it was.", "In our tests the cohesive energies of 22 transition metals missed by 0.4 eV per atom on average, and a compound carries its elements' errors in proportion.", "The states at the Fermi level are averaged over about 0.1 eV.", "A label such as Cu1 counts that element's sites, in the structure's order.", "The formation energy is relative to bcc Ba, fcc Cu and diamond Ge.", "Our list of phases has no other structure of this formula, so none was compared."], "values": {"formation_energy_eV_per_atom": -0.342, "energy_above_hull_meV_per_atom": 51, "cohesive_energy_eV_per_atom": 3.86, "band_gap_eV": 0.0, "states_at_fermi_level_per_eV_per_atom": 0.31, "unenhanced_sommerfeld_coefficient_mJ_per_K2_per_mol_of_atoms": 0.74, "density_g_per_cm3": 6.73, "volume_Å3_per_atom": 20.43, "magnetic_order": "none", "dimensions_of_bonding": 3, "is_polar": false, "nearest_neighbours_Å": {"Cu–Ge": 2.53, "Ba–Ge": 3.31}, "neighbours": {"Ba": "10 Ge at 3.31 to 3.44 Å and 6 Cu at 3.39 to 3.45 Å [1 more Ge at 4.01 Å]", "Cu1": "6 Ge (4 at 2.56 and 2 at 3.11 Å), 2 Cu at 3.12 Å and 4 Ba at 3.44 Å", "Cu2": "5 Ge (2 at 2.53, 2 at 2.56 and 1 at 2.61 Å) and 4 Ba (2 at 3.39, 1 at 3.41 and 1 at 3.45 Å)", "Ge1": "4 Cu at 2.56 Å, 4 Ge (2 at 3.12 and 2 at 3.17 Å) and 4 Ba at 3.40 Å", "Ge2": "3 Cu (2 at 2.53 and 1 at 3.11 Å), 2 Ge at 2.63 Å and 4 Ba (2 at 3.41 and 2 at 3.43 Å) [3 more Ge at 3.12 to 3.17 Å]", "Ge3": "3 Cu (2 at 2.56 and 1 at 2.61 Å), 2 Ge at 2.63 Å and 4 Ba (1 at 3.31, 2 at 3.36 and 1 at 3.44 Å) [1 more Ba at 4.01 Å]"}, "lowest_mixture_of_other_formulas": [{"formula": "BaGe2", "space_group": "Pnma", "share_of_atoms": 0.468, "formation_energy_eV_per_atom": -0.631, "structure_is_from": "the Materials Project"}, {"formula": "BaCu9Ge4", "space_group": "I4/mcm", "share_of_atoms": 0.453, "formation_energy_eV_per_atom": -0.159, "structure_is_from": "the Materials Project"}, {"formula": "Ba4Cu3Ge20", "space_group": "Pm-3n", "share_of_atoms": 0.079, "formation_energy_eV_per_atom": -0.321, "structure_is_from": "the Materials Project"}], "energy_above_that_mixture_meV_per_atom": 51}, "structure": {"cell": {"a": 10.431, "b": 12.573, "c": 6.232}, "sites": [["Ba", "8j", 0.2473, 0.375, 0], ["Cu", "4a", 0, 0, 0.25], ["Cu", "8j", 0.1186, 0.6281, 0], ["Ge", "4b", 0.5, 0, 0.25], ["Ge", "8g", 0, 0.2475, 0.25], ["Ge", "8j", 0.1319, 0.1187, 0]], "relaxed_in": "r²SCAN", "before_relaxation": {"source": "a calculated one from the Alexandria database", "space_group": "Ibam", "cell": {"a": 10.499, "b": 12.679, "c": 6.328}, "sites": [["Ba", "8j", 0.2485, 0.3745, 0], ["Cu", "4a", 0, 0, 0.25], ["Cu", "8j", 0.1202, 0.627, 0], ["Ge", "4b", 0.5, 0, 0.25], ["Ge", "8g", 0, 0.2491, 0.25], ["Ge", "8j", 0.1314, 0.1175, 0]]}}, "notes_on_the_results": {"notes": ["The relaxed crystal is itself among the listed phases, one from Alexandria.", "No lower state came from starting with parallel spins."]}, "run_times": {"relaxation_and_ground_state": ["The learned potential PET-MAD, first guess at the structure, which DFT may not use (20 atoms): 16 s on 4 vCPUs (AMD EPYC).", "r²SCAN single point, 2 runs (20 atoms): 31 s (96 k-points, light settings) and 49 s (24 k-points, spin-polarised) on 4 vCPUs (Intel Xeon).", "r²SCAN single point, 3 runs (20 atoms): from 9 s (96 k-points, spin-polarised, light settings) to 34 s (256 k-points) on 16 vCPUs, summing to 58 s.", "r²SCAN relaxation, 2 runs (20 atoms, 5 steps): 20 s (96 k-points) and 27 s (256 k-points) on 16 vCPUs (AMD EPYC).", "r²SCAN single point with band energies (20 atoms, 144 k-points, bands at 117 k-points): 24 s on 16 vCPUs (AMD EPYC).", "Together these used 41 vCPU-minutes."]}}